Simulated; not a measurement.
{"formula": "YIrSi2", "space_group": "Immm", "property": "surface energy and work function", "of": {"face": "(0 0 1)", "termination": "YSi2, with 2 Ir at 0.90 Å beneath it as cut"}, "method": {"name": "r²SCAN on a slab", "program": "our DFT code", "known_error": "In our r²SCAN tests, work functions were 0.2 eV too low on average and up to 0.7 (37 faces of 16 crystals), and five elements' mean surface energies within 21% of measurement; compounds' are untested."}, "notes": ["The surface stress is rough: in our test on one face of a metal, it went from 0.8 to 1.9 N/m with the mesh and the thickness.", "The cut breaks 22.2 Y–Si (2.88 Å), 11.1 Ir–Si (2.56 Å) and 11.1 Y–Ir (3.16 Å) bonds per nm², for the two new faces together.", "The slab is bare and stoichiometric. A learned potential (PET-OMat) chose its cut and starting positions, from which r²SCAN relaxed it. A reconstruction may have been missed, and no other thickness was tried.", "The values leave out spin–orbit coupling."], "structure": {"cell": {"a": 4.182, "b": 8.602, "c": 15.744}, "sites": [["Y", "4g", 0, 0.2431, 0], ["Y", "4i", 0, 0, 0.2058], ["Ir", "8l", 0, 0.2474, 0.3545], ["Si", "4i", 0, 0, 0.4226], ["Si", "4j", 0.5, 0, 0.0752], ["Si", "8l", 0, 0.3452, 0.201]], "relaxed_in": "r²SCAN", "starting_structure": "a calculated one, made by putting other elements into a structure from the Materials Project or the Crystallography Open Database and relaxing it with the learned potential PET-OMat", "slab": {"atoms": 32, "thickness_A": 15.7, "surface_cell": {"a": 4.18, "b": 8.6, "gamma": 90.0}}}, "values": {"surface_energy_J_per_m2": 1.59, "work_function_eV": 3.52, "tensile_surface_stress_averaged_over_directions_N_per_m": 3.0, "outer_atoms_move_out_from_slab_middle_A": {"Si": -0.28, "Y": -0.05}}, "ground_state": {"method": "r²SCAN", "program": "our DFT code", "energy_above_hull_meV_per_atom": 18, "magnetic_order": "none"}, "notes_on_the_results": {"notes": ["Another cut of this face gives 1.55 J/m².", "The remaining notes are on the crystal's structure and ground state.", "An estimate puts this formula's other structure higher. It rests on a stored DFT result in ABINIT's r²SCAN, shifted by a fit to the scale of our DFT code's r²SCAN. Only the shift depends on a structure that a learned potential relaxed."]}, "run_times": {"this_property": ["The learned potential PET-OMat, first guess at the structure, which DFT may not use (16 atoms): 13 s on 4 vCPUs (AMD EPYC).", "The learned potential PET-OMat, screening and relaxations of candidate slabs, 3 runs (at most 112 atoms): from 30 s (1 face) to 5.4 min (14 faces) on 16 vCPUs, summing to 6.8 min.", "Our DFT code, r²SCAN relaxation in a fixed cell (64 atoms, 25 k-points, cell with vacuum, 6 steps): 6 s on one H100 GPU.", "Our DFT code, r²SCAN relaxation in a fixed cell, 3 runs (cell with vacuum): from 40 s (64 atoms, 25 k-points, 7 steps) to 2.2 min (80 atoms, 15 k-points, 7 steps) on 16 vCPUs, summing to 3.6 min.", "Our DFT code, r²SCAN single point (64 atoms, 49 k-points, cell with vacuum): 4 s on one H100 GPU.", "Our DFT code, r²SCAN single point (16 atoms, 980 k-points): 76 s on 4 vCPUs (AMD EPYC 9R45).", "Our DFT code, r²SCAN single point, 6 runs: from 42 s (80 atoms, 28 k-points, cell with vacuum) to 2.5 min (16 atoms, 868 k-points) on 16 vCPUs, summing to 8.1 min.", "Together these used 5.0 vCPU-hours and 10 s of an H100.", "These runs were for 4 cuts of its faces together."]}}